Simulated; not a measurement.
{"formula": "YAgMgF6", "space_group": "P4_2nm", "property": "point defect", "of": {"defect": "Zr on Y's site"}, "method": {"name": "r²SCAN supercell at one k-point, searched from several starting structures in PBEsol, corrected for its size, and set against HSE06's band edges", "program": "VASP 6.6.1, with our DFT code for the band edges and the permittivity, and pydefect 0.10.1 for the correction"}, "notes": ["Charges from +1 to −1 were calculated, in a supercell of 72 atoms whose images lie 10.2 Å apart. There, at one mean-value k-point, away from Γ, VASP relaxed twelve defect structures with PBEsol, and then, with r²SCAN, the best at each charge that the defect held. A relaxation stops, often at its first step in the second functional, once it is predicted to gain under 4 meV more in the first or 8 meV in the second, and that gain is counted. One that runs out of steps may have up to 50 meV left. The size correction (after Kumagai and Oba) uses a static permittivity of 6.0 to 7.1 by axis.", "Where Zr has a partly filled d or f shell, its levels are less sure, since r²SCAN misplaces such a shell.", "The remaining notes are on the crystal's structure and ground state.", "r²SCAN puts Cu's and Ag's filled d levels too high, so such a compound's gap is typically 1 to 2 eV too narrow, and can close."], "caution": "Some of these results are doubtful; see the notes after them.", "values": {"host_band_gap_eV": 4.93, "stable_charges": [1, 0, -1], "transition_levels": [{"charges": "+1/0", "above_valence_band_eV": 3.92, "below_conduction_band_eV": 1.01}, {"charges": "0/-1", "above_valence_band_eV": 4.4, "below_conduction_band_eV": 0.53}], "formation_energy_with_fermi_level_at_valence_band_top_eV": {"+1": -0.97, "0": 2.95, "-1": 7.35}, "formation_energy_with_fermi_level_in_mid_gap_eV": 1.49, "growth_for_these_energies": {"favours_the_defect": "most", "chemical_potentials_from_elements_at_0_K_eV": {"Zr": -11.62, "Y": -11.34}, "in_equilibrium_with": ["the phases into which the crystal would decompose, in its place", "solid YAgF₄ (structure by analogy)", "solid Ag₂F from the Materials Project", "solid YF₃ from the Materials Project", "solid Ag₂ZrF₆ (structure by analogy)"]}, "unpaired_electrons": {"+1": 0, "0": 1, "-1": 0}, "capture_of_a_carrier": {"charge_before": 0, "captures": "hole", "zero_phonon_line_eV": 3.92, "relaxation_energy_eV": 1.61, "mean_phonon_energy_meV": 44, "huang_rhys_factor": 36.6, "classical_barrier_to_nonradiative_capture_eV": 0.84, "emission_peak_if_radiative_eV": 2.32, "emission_width_at_300_K_eV": 0.75}}, "structure": {"cell": {"a": 5.111, "c": 10.054}, "sites": [["Ag", "2a", 0, 0, 0], ["Y", "2a", 0, 0, 0.3283], ["Mg", "2a", 0, 0, 0.6669], ["F", "4c", 0.1736, 0.1736, 0.5092], ["F", "4c", 0.2011, 0.2011, 0.8031], ["F", "4c", 0.2267, 0.2267, 0.1856]], "relaxed_in": "r²SCAN", "starting_structure": "a calculated one from the Alexandria database"}, "ground_state": {"method": "r²SCAN", "program": "our DFT code", "energy_above_hull_meV_per_atom": 92, "magnetic_order": "none"}, "notes_on_the_results": {"notes": ["Aligned by the mean electrostatic potential, HSE06's valence-band top lies 1.09 eV below r²SCAN's, and its conduction-band bottom 0.52 eV above r²SCAN's, whose gap is 3.31 eV with the supercell's settings. Unless it is said below, a deep level stays put while those edges move, so its depth changes by that edge's shift.", "At a charge of +1, it has 6 F at 2.03 to 2.06 Å, where Y had 6 F at 2.17 to 2.21 Å. At a charge of 0, with one unpaired electron and 76% of the atoms' spin on one Zr and one Ag, it has 6 F at 2.04 to 2.16 Å, where Y had 6 F at 2.17 to 2.21 Å. At a charge of −1, it has 6 F at 2.05 to 2.23 Å, where Y had 6 F at 2.17 to 2.21 Å, and one F atom has moved 1.1 Å off its site.", "These energies put the crystal 92 meV per atom above its competing phases of other formulas, so it is taken as level with them, which narrows the chemical potentials' range or fixes them.", "At a charge of 0 the defect can capture a hole from the valence-band top, which frees 3.92 eV. The atoms then move, by 5.4 amu^½ Å in mass-weighted distance, and give 1.61 eV to phonons, so the emission peaks at 2.32 eV. Of that relaxation, 0.52 eV is the correction for the cell's size, mostly for the ions' polarisation beyond it. The motion and its forces are only those within the cell. By the forces that set off that motion, the phonons' mean energy is 44 meV, and so the Huang–Rhys factor is 37. That makes the band 0.62 eV wide at half its height in the cold, and 0.75 eV at 300 K. The two states' parabolas cross 0.84 eV up, which is the classical barrier to capture without light. Any error in HSE06's gap passes into these energies. Stiff modes rule the phonons' mean energy, so the Huang–Rhys factor is a lower bound. The hole is taken from its band's edge, though by this method it first traps itself in this crystal, by 1.68 eV, which would lower the zero-phonon line by as much. In our tests in GaN, this method's emission peaks were 0.15 to 0.9 eV too low.", "F₂ is taken as no richer than at 1000 K and 1 bar, and all else is at 0 K. With the Fermi level less than 0.97 eV above the valence-band top its energy is below zero, so it would form until it had pushed the Fermi level back. No growth is in equilibrium with so unstable a crystal. Its own atoms' chemical potentials are on average 0.09 eV higher than those that are used, and one element's may be many times that, which would shift the formation energies, but not the levels.", "By this method, the last electron at a charge of −1 is bound hardly more deeply, if at all, than one that traps itself in the perfect crystal, which gains 0.57 eV with its self-interaction avoided. So it may belong or pass to the host, and that charge may not be stable. Only the nearest neighbours are listed, so longer bonds may be left out. HSE06 often makes so wide a gap too narrow, by a few tenths of an eV or, in the widest, by over 2 eV, so levels may lie further from one edge or both than is given, and one just inside the true gap may be missed. The edges' error also passes into the formation energies of charged states, and of those with a shallow or localised carrier."], "on_the_method": {"known_error": "Twenty donors' levels were 0.15 eV from measured ones on average, but the seven deeper than 0.1 eV were 0.4 off and the worst 1.4; formation energies were 0.5 eV off for Schottky and Frenkel pairs, nearly all in halides, and a like calculation of neutral oxygen vacancies was 0.8 eV off."}}, "run_times": {"this_property": ["Our DFT code, r²SCAN single point (18 atoms, 75 k-points): 9 s on 4 vCPUs (Intel Xeon).", "Our DFT code, HSE06 single point with band energies (18 atoms, 18 k-points, bands at 1 k-point): 32 s on 16 vCPUs (AMD EPYC).", "Our DFT code, r²SCAN single point with band energies (18 atoms, 64 k-points, bands at 4 k-points): 12 s on 4 vCPUs (Intel Xeon).", "Our DFT code, r²SCAN DFPT Γ-point phonons, permittivity and Born charges with their ground state (18 atoms, 75 k-points, further k-points of its own for the field's response): 54 s on 16 vCPUs (AMD EPYC).", "pydefect, finite-size charge corrections, 13 runs: 2 to 3 s each on 4 vCPUs (AMD EPYC), summing to 37 s.", "Its runs, timed or not, include those on the perfect crystal, and any on an element, but not those behind its hull of competing phases."]}}